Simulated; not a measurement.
{"formula": "CaReN2", "space_group": "P4/mmm", "property": "relaxed structure and formation energy", "method": {"name": "r²SCAN", "program": "our DFT code", "known_error": "On compounds other than oxides and halides in our tests, it missed measured formation enthalpies by 0.06 eV per atom and volumes by 1.6% on average. Its competing phases and elements may have used any of our builds. Put on one zero, their energies agreed within 0.13 meV per atom in nine of ten, but about one magnetic run in fifty ended in another state."}, "notes": ["A learned potential took the relaxation's first steps, and DFT finished it. No distortion of lower symmetry was looked for, except any that an order of spins or orbitals brings, so the crystal may be unstable against one.", "The values with spin–orbit coupling rest on a further run, with no atom moved. All the others leave it out. In our tests on six compounds, our DFT code and VASP differed by 0.01 eV per atom on average in the coupling's effect on the formation energy.", "The hull is built from a list of measured and predicted phases of these elements, in the same method. Most of those were relaxed by a learned potential and then loosely by DFT, which in a few left the potential's cell as it was.", "In our tests the cohesive energies of 22 transition metals missed by 0.4 eV per atom on average, and a compound carries its elements' errors in proportion.", "The states at the Fermi level are averaged over about 0.1 eV.", "The formation energy is relative to fcc Ca, hcp Re and N₂ molecules."], "values": {"formation_energy_eV_per_atom": -0.809, "energy_above_hull_meV_per_atom": 0, "cohesive_energy_eV_per_atom": 5.61, "band_gap_eV": 0.0, "states_at_fermi_level_per_eV_per_atom": 0.25, "unenhanced_sommerfeld_coefficient_mJ_per_K2_per_mol_of_atoms": 0.6, "density_g_per_cm3": 8.53, "volume_Å3_per_atom": 12.38, "magnetic_order": "none", "formation_energy_with_spin_orbit_eV_per_atom": -0.795, "band_gap_with_spin_orbit_eV": 0.0, "states_at_fermi_level_with_spin_orbit_per_eV_per_atom": 0.26, "dimensions_of_bonding": 3, "is_polar": false, "nearest_neighbours_Å": {"Re–N": 1.95, "Ca–N": 2.54}, "neighbours": {"Ca": "8 N at 2.54 Å [CaN₈ cube]", "Re": "4 N at 1.95 Å, 8 Ca at 3.20 Å and 2 Re at 3.24 Å", "N": "2 Re at 1.95 Å (180° apart) and 4 Ca at 2.54 Å"}, "shortest_distances_of_other_pairs_Å": {"Ca–Ca": 3.24}, "lowest_mixture_of_other_formulas": [{"formula": "Ca2ReN3", "space_group": "C2/c", "share_of_atoms": 0.5, "formation_energy_eV_per_atom": -0.95, "structure_is_from": "Alexandria"}, {"formula": "CaReN3", "space_group": "C2/c", "share_of_atoms": 0.417, "formation_energy_eV_per_atom": -0.699, "structure_is_from": "the Materials Project"}, {"formula": "Re", "share_of_atoms": 0.083}], "energy_above_that_mixture_meV_per_atom": -43}, "structure": {"cell": {"a": 3.907, "c": 3.243}, "sites": [["Ca", "1a", 0, 0, 0], ["Re", "1d", 0.5, 0.5, 0.5], ["N", "2e", 0, 0.5, 0.5]], "relaxed_in": "r²SCAN", "before_relaxation": {"source": "a calculated one from the Alexandria database", "space_group": "P4/mmm", "cell": {"a": 3.939, "c": 3.271}, "sites": [["Ca", "1a", 0, 0, 0], ["Re", "1d", 0.5, 0.5, 0.5], ["N", "2e", 0, 0.5, 0.5]]}}, "notes_on_the_results": {"notes": ["Through its 8 N, Ca shares faces with 2 Ca, edges with 4 Ca and 8 Re, and corners with 8 Ca. Through its 4 N, Re shares edges with 8 Ca, and corners with 4 Re (Re–N–Re 180°).", "Learned potentials relaxed some other structures of this formula and put them higher, and DFT didn't calculate them. The nearest are in space groups R-3m and Pbca, and are estimated to lie about 270 and 285 meV per atom higher.", "The relaxed crystal is itself among the listed phases, one from Alexandria.", "No lower state came from starting with parallel spins."]}, "run_times": {"relaxation_and_ground_state": ["The learned potential PET-MAD, first guess at the structure, which DFT may not use (4 atoms): 8 s on 4 vCPUs (Intel Xeon).", "Our DFT code, r²SCAN single point, 4 runs (4 atoms): from 5 s (686 k-points, light settings) to 10 s (686 k-points, spin-polarised, light settings) on 4 vCPUs (Intel Xeon), summing to 27 s.", "Our DFT code, r²SCAN relaxation (4 atoms, 768 k-points, 5 steps): 11 s on 4 vCPUs (Intel Xeon).", "Our DFT code, r²SCAN relaxation (4 atoms, 4,032 k-points, 5 steps): 11 s on 16 vCPUs (Intel Xeon).", "Our DFT code, r²SCAN single point with band energies (4 atoms, 864 k-points, bands at 366 k-points): 10 s on 4 vCPUs (Intel Xeon).", "Our DFT code, r²SCAN single point with density of states (4 atoms, 2,916 k-points): 16 s on 4 vCPUs (Intel Xeon).", "Our DFT code, r²SCAN+SOC single point with density of states (4 atoms, 2,916 k-points): 12 s on 16 vCPUs (Intel Xeon).", "Together these used 11 vCPU-minutes."]}}